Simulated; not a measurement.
{"material": "amorphous SiO₂/largely crystalline HfO₂ with an oxide layer of 75% Nb and 25% Ba", "family": "dipole layers between amorphous silica and largely crystalline hafnia", "design": {"dopant": "Nb", "codopant": "Ba", "share": 25}, "added_cations_1e14_per_cm2": {"Ba": 1.81, "Nb": 5.44}, "method": "Learned potentials made this structure. NEP89 quenched the two films, and PET-MAD relaxed them, and then, with every mass set to 25 u, melted the middle of the stack at 5000 K, held it at 3200 K for 4.5 ps, cooled it to 1400 K in 9 ps and then to 100 K, and relaxed it. r²SCAN at 500 eV (PAW, Γ point, dipole correction) then relaxed it for up to 12 steps, towards 0.12 eV/Å. Atoms tagged 0 stayed where the potentials put them, and those tagged 2 moved as one body. The undoped stacks' and crystalline oxides' values were calculated beforehand in the DFT code, with the same PAW files. A threshold shift is the vacuum step of a blank, which is the same stack with a layer of HfO₂, less this stack's.", "check_against_measurements": "This method missed its check: for six elements, differences between mean shifts were 0.32 V off, where 0.25 was allowed and predicting no change gives 0.44. That supports a large change's direction, and not its size. The other quantities are unchecked. No measured shift was compared for Ba. No measured shift was compared for Nb.", "limits": "There is no silicon channel, gate metal or fixed charge, and the layer was put at the interface by hand. The potentials have no explicit long-range electrostatics. PET-MAD's energies favour large dipoles more than r²SCAN's do, so it probably exaggerates differences between layers. The slab's free faces can set its gap. The melt's height is fixed by an assumed volume for each oxide, which the added thickness mostly repeats.", "note": "This is one small glass. Its step scatters from glass to glass by 0.6 to 1.2 V, depending on the layer, so only the mean of many is a prediction. A state's shares are as the DFT code divides it among the atoms, and another division would give other shares.", "zero_of_the_shifts": "The blank only adds HfO₂ to HfO₂, which should shift nothing, yet its vacuum step lies 0.26 ± 0.05 V from that of the stack with no layer, for an unknown cause. So the zero of these shifts is unsure by about that much, and those from the blank were mostly more negative than the measured ones.", "threshold_shift_of_all_cells_V": {"mean": -0.672, "standard_error": 0.066, "cells": 127, "mean_from_the_stack_with_no_layer": -0.406}, "r2SCAN": {"vacuum_step_hafnia_less_silica_eV": -1.11, "slab_gap_eV": 3.007, "highest_filled_state_shares": {"Si": 0.04, "O": 0.95, "Hf": 0.0, "Nb": 0.0, "Ba": 0.01}, "lowest_empty_state_shares": {"Si": 0.01, "O": 0.32, "Hf": 0.03, "Nb": 0.65, "Ba": 0.0}, "threshold_shift_V": -0.673, "largest_force_left_eV_per_angstrom": 0.082, "dopants": {"Ba": {"effective_coordination_number": 4.21, "oxygen_bond_angstrom": 2.635, "share_of_its_oxygens_on_Si": 0.62, "share_of_its_oxygens_on_Hf": 0.12}, "Nb": {"effective_coordination_number": 4.44, "oxygen_bond_angstrom": 1.906, "share_of_its_oxygens_on_Si": 0.29, "share_of_its_oxygens_on_Hf": 0.42}}, "Si_O_Si_bridges": 42, "oxygens_on_one_Si": 12, "O_O_bonds": 0}, "structure_from_the_learned_potentials": {"cell_angstrom": [10.5, 10.5, 30.0], "elements": "Si Si Si O O Si O Si O O O O O Si O Si O Si O O O Si O O Si O O O O O Si Si Si O Si Si O Si O O O O Si O Si O O O O O Si Si O O O Si Si O O O Si O O Si O O O O O O O O O O Hf O Hf Hf Hf O O Hf O O O O O O Hf Hf O Hf Hf O O Hf Hf O O Hf Hf Hf O O O Hf O Hf O Hf Hf O O O O O Hf O O Hf O O O O O O O O O O Hf O O O O O Hf O O Hf O O O Hf Nb Nb Ba Nb O O O Nb O O O O O O O O O O O Nb Ba O O Nb O", "tags": "0111111110000101010111011111001000110011111001111100000000010000100101112111222211211221122121221212212121112212111211221111212112112221212222211111111111111111111111111", "positions_angstrom": [[6.223, 4.49, 6.581], [5.62, 4.238, 9.519], [7.883, 2.8, 10.652], [4.648, 1.456, 14.218], [10.094, 7.564, 13.297], [2.663, 5.284, 10.025], [1.167, 4.632, 9.512], [0.727, 6.248, 18.098], [0.406, 7.433, 10.86], [4.187, 0.811, 5.93], [7.568, 8.087, 6.032], [6.368, 3.982, 8.109], [7.666, 4.291, 5.833], [8.96, 8.582, 13.808], [9.73, 7.758, 7.513], [6.154, 0.808, 14.244], [4.166, 2.169, 8.124], [7.481, 10.394, 11.765], [9.373, 4.705, 7.767], [6.119, 3.702, 18.971], [3.817, 9.774, 12.972], [3.258, 10.375, 11.528], [4.89, 8.663, 6.385], [0.822, 5.053, 17.068], [10.103, 6.561, 11.992], [6.33, 5.418, 10.391], [0.264, 5.215, 12.462], [6.744, 9.51, 10.618], [3.679, 10.112, 8.224], [10.27, 10.38, 7.241], [6.934, 9.431, 9.016], [9.988, 9.17, 8.254], [6.169, 7.696, 6.841], [6.127, 0.39, 8.406], [7.314, 5.43, 11.683], [3.318, 0.631, 13.781], [9.416, 6.224, 5.484], [9.2, 7.764, 5.978], [9.275, 3.205, 9.822], [1.45, 3.664, 14.788], [8.643, 9.615, 12.579], [2.48, 1.114, 12.398], [1.616, 8.079, 10.012], [8.571, 9.499, 8.932], [10.389, 3.931, 8.78], [8.566, 6.424, 11.428], [8.171, 1.282, 11.184], [6.303, 2.854, 10.195], [2.544, 6.858, 9.475], [9.677, 9.386, 15.049], [9.216, 4.729, 6.137], [3.746, 9.859, 6.604], [6.428, 7.874, 8.464], [5.076, 3.48, 5.975], [2.205, 9.547, 6.063], [0.645, 10.102, 5.907], [0.906, 2.618, 6.238], [0.977, 9.071, 8.875], [0.717, 1.18, 5.436], [4.031, 4.582, 9.336], [3.995, 2.358, 6.504], [5.842, 6.102, 6.543], [2.51, 2.918, 6.112], [4.596, 0.791, 8.887], [4.222, 0.653, 10.466], [0.59, 2.769, 7.858], [10.373, 3.712, 5.561], [2.457, 9.149, 10.902], [10.183, 8.895, 5.212], [6.466, 5.856, 12.977], [4.098, 10.272, 17.34], [2.89, 5.188, 11.574], [9.691, 4.802, 22.965], [6.241, 0.906, 19.213], [7.926, 4.781, 18.614], [7.41, 1.774, 14.443], [0.942, 0.667, 23.258], [6.191, 8.576, 24.355], [2.687, 3.329, 24.358], [6.191, 10.049, 22.966], [1.265, 2.255, 17.385], [9.802, 2.413, 20.716], [6.191, 2.077, 22.773], [1.031, 0.912, 21.17], [5.665, 7.351, 16.047], [4.439, 2.032, 24.73], [0.941, 2.037, 24.731], [4.472, 0.954, 21.085], [6.205, 2.323, 20.581], [9.691, 3.331, 24.358], [2.692, 10.052, 22.972], [9.709, 7.368, 20.671], [6.188, 3.328, 24.357], [6.839, 5.063, 16.827], [0.941, 7.285, 24.731], [9.694, 8.58, 24.36], [4.457, 10.155, 19.393], [2.691, 2.08, 22.772], [6.255, 8.986, 18.596], [4.441, 0.665, 23.257], [4.439, 5.914, 23.251], [8.024, 10.315, 19.412], [6.194, 7.326, 22.768], [4.654, 8.672, 20.736], [7.937, 2.033, 24.729], [0.946, 10.16, 19.519], [4.286, 6.204, 21.035], [2.617, 2.314, 20.707], [7.942, 7.282, 24.724], [0.94, 5.919, 23.255], [6.338, 7.568, 20.664], [0.937, 4.479, 24.784], [8.194, 3.51, 20.24], [0.994, 3.388, 20.39], [4.279, 3.462, 20.595], [4.44, 4.474, 24.779], [8.15, 1.811, 16.325], [0.883, 6.259, 21.222], [9.697, 2.082, 22.774], [2.692, 8.578, 24.358], [9.769, 6.072, 18.938], [8.341, 0.008, 17.279], [9.741, 8.948, 18.976], [7.902, 1.047, 21.131], [7.939, 4.475, 24.78], [8.014, 6.235, 21.149], [9.693, 10.052, 22.971], [7.947, 8.773, 20.728], [8.942, 3.438, 17.416], [6.19, 4.799, 22.966], [2.525, 7.524, 20.666], [4.006, 4.904, 17.573], [4.442, 7.28, 24.724], [2.69, 7.329, 22.771], [9.702, 7.331, 22.772], [2.731, 1.069, 19.097], [7.94, 5.914, 23.253], [0.804, 8.72, 20.936], [2.688, 4.802, 22.969], [7.941, 0.664, 23.258], [4.443, 9.722, 24.782], [7.94, 9.724, 24.783], [0.943, 9.728, 24.788], [4.654, 5.059, 19.398], [5.251, 3.89, 16.536], [2.771, 0.998, 16.904], [2.592, 5.793, 13.842], [6.957, 5.978, 14.849], [8.469, 5.134, 14.766], [9.736, 1.0, 19.329], [6.317, 2.365, 16.716], [0.415, 3.385, 16.26], [7.93, 3.896, 11.869], [2.665, 9.067, 19.323], [0.526, 7.531, 17.075], [2.07, 6.428, 18.983], [5.223, 4.693, 14.883], [6.283, 0.205, 12.758], [7.64, 7.842, 14.386], [6.265, 10.162, 15.413], [6.32, 6.216, 19.18], [3.762, 2.467, 16.602], [0.913, 10.209, 17.365], [9.973, 9.067, 16.902], [10.465, 2.783, 12.812], [2.364, 0.494, 15.06], [8.258, 7.922, 16.955], [6.61, 8.737, 16.668], [9.827, 2.143, 15.284]]}, "structure_after_r2SCAN": {"cell_angstrom": [10.5, 10.5, 30.0], "elements": "Si Si Si O O Si O Si O O O O O Si O Si O Si O O O Si O O Si O O O O O Si Si Si O Si Si O Si O O O O Si O Si O O O O O Si Si O O O Si Si O O O Si O O Si O O O O O O O O O O Hf O Hf Hf Hf O O Hf O O O O O O Hf Hf O Hf Hf O O Hf Hf O O Hf Hf Hf O O O Hf O Hf O Hf Hf O O O O O Hf O O Hf O O O O O O O O O O Hf O O O O O Hf O O Hf O O O Hf Nb Nb Ba Nb O O O Nb O O O O O O O O O O O Nb Ba O O Nb O", "tags": "0111111110000101010111011111001000110011111001111100000000010000100101112111222211211221122121221212212121112212111211221111212112112221212222211111111111111111111111111", "positions_angstrom": [[6.223, 4.49, 6.581], [5.65, 4.342, 9.532], [7.897, 2.962, 10.709], [4.516, 1.882, 14.028], [9.995, 7.863, 13.429], [2.632, 5.233, 10.101], [1.17, 4.656, 9.473], [0.46, 7.015, 18.161], [0.275, 7.76, 10.955], [4.187, 0.811, 5.93], [7.568, 8.087, 6.032], [6.368, 3.982, 8.109], [7.666, 4.291, 5.833], [8.867, 8.926, 13.852], [9.73, 7.758, 7.513], [6.022, 1.247, 14.17], [4.166, 2.169, 8.124], [7.423, 10.588, 11.755], [9.373, 4.705, 7.767], [5.795, 4.538, 18.905], [3.716, 10.059, 13.059], [3.212, 10.532, 11.544], [4.89, 8.663, 6.385], [0.53, 5.836, 17.11], [10.014, 6.886, 12.105], [6.368, 5.546, 10.373], [0.3, 5.594, 12.503], [6.726, 9.624, 10.635], [3.679, 10.112, 8.224], [10.27, 10.38, 7.241], [6.934, 9.447, 9.035], [9.988, 9.17, 8.254], [6.169, 7.696, 6.841], [6.127, 0.39, 8.406], [7.29, 5.604, 11.724], [3.202, 0.998, 13.72], [9.416, 6.224, 5.484], [9.2, 7.764, 5.978], [9.304, 3.3, 9.872], [1.37, 4.385, 14.821], [8.607, 9.835, 12.54], [2.402, 1.328, 12.269], [1.573, 8.181, 10.112], [8.571, 9.499, 8.932], [10.389, 3.931, 8.78], [8.502, 6.66, 11.529], [8.154, 1.432, 11.173], [6.314, 2.997, 10.265], [2.492, 6.877, 9.787], [9.48, 9.868, 15.041], [9.216, 4.729, 6.137], [3.746, 9.859, 6.604], [6.428, 7.874, 8.464], [5.076, 3.48, 5.975], [2.205, 9.547, 6.063], [0.645, 10.102, 5.907], [0.906, 2.618, 6.238], [0.977, 9.071, 8.875], [0.717, 1.18, 5.436], [4.057, 4.693, 9.366], [3.995, 2.358, 6.504], [5.842, 6.102, 6.543], [2.51, 2.918, 6.112], [4.596, 0.791, 8.887], [4.229, 0.707, 10.468], [0.59, 2.769, 7.858], [10.373, 3.712, 5.561], [2.453, 9.261, 10.956], [10.183, 8.895, 5.212], [6.382, 6.04, 12.978], [3.787, 11.038, 17.363], [2.775, 4.846, 11.62], [9.379, 5.776, 22.973], [5.933, 1.757, 19.232], [7.678, 5.573, 18.561], [7.201, 2.279, 14.427], [0.63, 1.642, 23.266], [5.879, 9.55, 24.363], [2.375, 4.303, 24.365], [5.879, 11.024, 22.974], [1.045, 3.046, 17.292], [9.502, 3.302, 20.705], [5.878, 3.051, 22.78], [0.729, 1.834, 21.169], [5.394, 7.983, 16.064], [4.127, 3.007, 24.738], [0.628, 3.012, 24.738], [4.156, 1.88, 21.089], [5.896, 3.208, 20.57], [9.378, 4.305, 24.365], [2.38, 11.026, 22.979], [9.391, 8.276, 20.675], [5.875, 4.302, 24.365], [6.607, 5.795, 16.807], [0.629, 8.26, 24.739], [9.382, 9.554, 24.367], [4.147, 11.023, 19.429], [2.379, 3.054, 22.78], [5.923, 9.783, 18.671], [4.128, 1.64, 23.265], [4.126, 6.888, 23.258], [7.724, 11.192, 19.42], [5.882, 8.3, 22.776], [4.345, 9.597, 20.797], [7.624, 3.007, 24.736], [0.653, 11.044, 19.526], [3.999, 7.123, 21.021], [2.312, 3.211, 20.684], [7.629, 8.257, 24.732], [0.628, 6.893, 23.262], [6.02, 8.458, 20.634], [0.624, 5.454, 24.792], [7.868, 4.386, 20.235], [0.686, 4.274, 20.337], [3.978, 4.372, 20.592], [4.127, 5.448, 24.786], [7.964, 2.574, 16.265], [0.567, 7.184, 21.226], [9.384, 3.056, 22.781], [2.379, 9.552, 24.365], [9.493, 6.876, 18.986], [8.13, 0.804, 17.262], [9.437, 9.796, 19.005], [7.599, 1.959, 21.13], [7.627, 5.449, 24.787], [7.697, 7.178, 21.166], [9.381, 11.026, 22.978], [7.626, 9.689, 20.744], [8.692, 4.204, 17.433], [5.878, 5.774, 22.973], [2.221, 8.4, 20.674], [3.686, 5.574, 17.578], [4.13, 8.255, 24.732], [2.377, 8.303, 22.778], [9.389, 8.306, 22.779], [2.433, 1.923, 19.086], [7.627, 6.888, 23.26], [0.5, 9.635, 20.947], [2.375, 5.776, 22.976], [7.628, 1.638, 23.265], [4.131, 10.697, 24.79], [7.627, 10.698, 24.791], [0.631, 10.702, 24.795], [4.338, 5.942, 19.376], [4.976, 4.522, 16.631], [2.467, 1.706, 16.82], [2.746, 6.194, 13.64], [6.831, 6.436, 14.86], [8.355, 5.607, 14.857], [9.438, 1.861, 19.34], [6.136, 3.064, 16.754], [0.197, 4.205, 16.184], [7.973, 4.095, 11.892], [2.361, 9.914, 19.332], [0.248, 8.334, 17.195], [1.831, 7.207, 19.021], [5.01, 5.273, 14.954], [6.256, 0.484, 12.765], [7.504, 8.22, 14.361], [6.013, 10.679, 15.404], [6.023, 7.053, 19.166], [3.544, 3.124, 16.453], [0.626, 11.016, 17.339], [9.676, 9.834, 16.939], [10.742, 3.185, 12.728], [2.197, 1.071, 14.966], [7.959, 8.674, 17.01], [6.261, 9.36, 16.752], [9.639, 2.933, 15.214]]}, "run_times": ["melt and quench of 2 cells with the learned potential PET-MAD, 64 runs (169 atoms): 2,236 to 5,344 s each on 4 vCPUs (AMD EPYC, Intel Xeon).", "r²SCAN relaxation, 127 runs (169 atoms): 127 to 1,087 s each on 16 vCPUs (AMD EPYC, Intel Xeon).", "HSE06 single point, 4 runs (169 atoms): 777 to 958 s each on 16 vCPUs (Intel Xeon)."]}